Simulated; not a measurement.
{"material": "monolayer Bi₂Te₃ on Ag(111)", "family": "contacts to monolayer semiconductors", "design": {"channel": "Bi2Te3", "contact": "Ag", "face": null}, "system": "monolayer Bi₂Te₃ on Ag(111)", "channel": "Bi₂Te₃", "contact": "Ag", "contact_structure": "fcc", "contact_face": "(111)", "method": "One unstrained sheet on a slab of the contact, relaxed in r²SCAN+rVV10 by our DFT code, with 0.1 eV of Gaussian smearing, from a structure that the learned potential PET-MAD had chosen and relaxed. The Fermi level and the electrostatic potential are from r²SCAN+rVV10 single points in our DFT code. The work of separation is from r²SCAN+rVV10 single points on the whole and its two parts, in our DFT code. The free sheet's HSE06 band edges, from our DFT code, with spin–orbit shifts from HSE06 runs with and without the coupling in our DFT code, are placed by the electrostatic potential at the sheet's innermost atoms. The values are the cells' weighted mean. The sheet can shift the work function even of this contact's underside, so that is taken from a single point on each bare slab, with the contact's atoms left in place, in r²SCAN+rVV10 in our DFT code. The change in the vacuum level is counted from that bare underside too, so it includes any change that the sheet makes by moving the contact's top atoms. The check against measurements used spin–orbit shifts from r²SCAN+rVV10 in VASP, and wasn't repeated with the shifts that are used here.", "check_against_measurements": {"summary": "Against published spectra of 18 monolayers on clean conductors (such as those of Bruix et al.), hole barriers were 0.20 eV off (root mean square, and 0.64 at worst), and the change from one channel to another 0.13 eV off, while three monolayer transistors' electron barriers (Xing et al. and Liu et al.) were 0.16 to 0.63 eV under the calculated ones. The change from one contact to another is much less sure: in those spectra it was 0.23 eV off, no better than predicting no change (0.20), and in devices, mostly of thicker flakes that were calculated as one sheet, it was 0.34 eV off against 0.42, a gain that rests on one laboratory's series, with only 5 of 14 large calculated changes measured at half their size or more. One more measured contact gave no result, as its relaxation didn't settle. A later comparison, with one spectrum each of MoSSe, WSSe, PtTe₂, phosphorene, arsenene and PbI₂ (such as that of Sakano et al.), was worse: their hole barriers were 0.38 eV off (0.73 for phosphorene), and a change of channel 0.41 eV, against 0.73 for predicting none. Beyond those, only the dichalcogenides of Mo and W, PtSe₂, InSe and GaSe were compared. The other properties, the metallic compounds and most of the other contacts weren't.", "properties": {"electron barrier": {"bar": "missed, with an error of 0.23 eV in a change of contact in spectra, against 0.20 for predicting no change, though it met the bar in devices and, over all the spectra, for a change of channel", "least_change_taken_as_resolved": "0.45 eV"}, "hole barrier": {"bar": "missed, with an error of 0.23 eV in a change of contact in spectra, against 0.20 for predicting no change, though it met the bar in devices and, over all the spectra, for a change of channel", "least_change_taken_as_resolved": "0.45 eV"}}, "failed": {"a barrier's change between two contacts, against spectra": "an error in a change of 0.23 eV, against a bar of 0.40 and 0.20 for predicting no change, though it beat that against devices"}}, "limits": "This is an ideal, clean and static contact to an undoped sheet, unlike a metal that is evaporated straight onto one. The free sheet's edges are moved rigidly, which leaves out the contact's screening of the gap and the mixing of their states. Barriers read from transistors can be far lower. Only pure Fe, Co and Ni have spin, and no charge density wave is looked for, though a contact's free top layer can relax into one. A thin slab's work function and the change in its vacuum level swing with its thickness, and the sheet can settle differently on each slab. Here the two slabs' changes are 0.03 eV apart (0.6% of the work function).", "caution": "Some of these results are doubtful; see the notes after them.", "definitions": "The electron barrier is the sheet's conduction edge less the Fermi level, and the hole barrier the Fermi level less its valence edge. The spacing is between the two facing planes of atoms. The work of separation parts the two without letting either relax.", "free_sheet": {"structure": "quintuple layer", "lattice_A": [4.372, 4.372], "ionisation_energy_eV": 5.577, "electron_affinity_eV": 5.139}, "values": {"electron_barrier_eV": -0.968, "hole_barrier_eV": 1.406, "work_function_of_slab_underside_eV": 4.529, "vacuum_level_change_on_adding_sheet_eV": -0.262, "rigid_work_of_separation_J_per_m2": 0.798, "spacing_between_outer_planes_A": 2.631}, "cells": [{"contact_thickness": "4 planes", "contact_strains": [-0.007, -0.007], "area_A2": 49.66, "weight": 0.5, "values": {"electron_barrier_eV": -0.965, "hole_barrier_eV": 1.402, "work_function_of_slab_underside_eV": 4.542, "vacuum_level_change_on_adding_sheet_eV": -0.275, "rigid_work_of_separation_J_per_m2": 0.813, "spacing_between_outer_planes_A": 2.622}, "largest_force_eV_per_A": 0.01, "structure_from_learned_potential": {"cell_A": [[-0.0, 7.573, 0.0], [-6.558, -3.786, 0.0], [0.0, 0.0, 31.455]], "symbols": ["Bi", "Bi", "Te", "Te", "Te", "Bi", "Bi", "Te", "Te", "Te", "Bi", "Bi", "Te", "Te", "Te", "Ag", "Ag", "Ag", "Ag", "Ag", "Ag", "Ag", "Ag", "Ag", "Ag", "Ag", "Ag", "Ag", "Ag", "Ag", "Ag", "Ag", "Ag", "Ag", "Ag", "Ag", "Ag", "Ag", "Ag", "Ag", "Ag", "Ag", "Ag"], "positions_A": [[-10.81, 3.836, 22.744], [-10.792, 6.348, 18.62], [-8.605, 5.088, 20.603], [-10.819, 3.838, 16.774], [-10.807, 6.362, 24.455], [-6.437, 3.838, 22.736], [-6.441, 6.383, 18.627], [-4.279, 5.094, 20.602], [-6.44, 3.841, 16.907], [-6.442, 6.37, 24.454], [-8.624, 7.623, 22.747], [-8.643, 10.136, 18.619], [-6.437, 8.918, 20.602], [-8.629, 7.626, 16.762], [-8.631, 10.146, 24.454], [-0.003, -0.002, 14.121], [-0.932, 2.694, 14.171], [-2.802, 0.544, 14.168], [-4.688, -1.628, 14.181], [-1.87, 5.42, 14.172], [-3.758, 3.248, 14.18], [-5.626, 1.088, 14.179], [-5.309, 2.704, 11.791], [-6.246, -2.164, 11.791], [-1.562, -0.541, 11.791], [-3.435, 4.868, 11.791], [-0.625, 4.327, 11.791], [-2.498, 2.164, 11.791], [-4.372, 0.0, 11.791], [-4.06, 1.623, 9.402], [-4.997, 4.327, 9.402], [-0.312, 5.95, 9.402], [-2.186, 3.786, 9.402], [-5.934, -0.541, 9.402], [-1.249, 1.082, 9.402], [-3.123, -1.082, 9.402], [-2.811, 0.541, 7.0], [-3.748, 3.245, 7.0], [-5.621, 1.082, 7.0], [-0.937, 2.704, 7.0], [-4.684, -1.623, 7.0], [0.0, 0.0, 7.0], [-1.874, 5.409, 7.0]]}, "structure_after_dft": {"cell_A": [[-0.0, 7.573, 0.0], [-6.558, -3.786, 0.0], [0.0, 0.0, 31.455]], "symbols": ["Bi", "Bi", "Te", "Te", "Te", "Bi", "Bi", "Te", "Te", "Te", "Bi", "Bi", "Te", "Te", "Te", "Ag", "Ag", "Ag", "Ag", "Ag", "Ag", "Ag", "Ag", "Ag", "Ag", "Ag", "Ag", "Ag", "Ag", "Ag", "Ag", "Ag", "Ag", "Ag", "Ag", "Ag", "Ag", "Ag", "Ag", "Ag", "Ag", "Ag", "Ag"], "positions_A": [[-10.821, 3.834, 22.668], [-10.801, 6.344, 18.575], [-8.62, 5.081, 20.592], [-10.83, 3.833, 16.72], [-10.813, 6.358, 24.389], [-6.447, 3.836, 22.688], [-6.457, 6.385, 18.582], [-4.285, 5.091, 20.595], [-6.45, 3.835, 16.88], [-6.45, 6.367, 24.39], [-8.635, 7.622, 22.675], [-8.658, 10.129, 18.574], [-6.447, 8.905, 20.593], [-8.643, 7.616, 16.713], [-8.641, 10.14, 24.389], [0.006, 0.001, 14.108], [-0.926, 2.698, 14.155], [-2.795, 0.553, 14.152], [-4.675, -1.629, 14.158], [-1.865, 5.42, 14.154], [-3.748, 3.249, 14.159], [-5.626, 1.087, 14.157], [-5.309, 2.704, 11.793], [-6.246, -2.164, 11.793], [-1.562, -0.541, 11.793], [-3.435, 4.868, 11.793], [-0.625, 4.327, 11.793], [-2.498, 2.164, 11.793], [-4.372, 0.0, 11.793], [-4.06, 1.623, 9.436], [-4.997, 4.327, 9.436], [-0.312, 5.95, 9.436], [-2.186, 3.786, 9.436], [-5.934, -0.541, 9.436], [-1.249, 1.082, 9.436], [-3.123, -1.082, 9.436], [-2.811, 0.541, 7.076], [-3.748, 3.245, 7.076], [-5.621, 1.082, 7.076], [-0.937, 2.704, 7.076], [-4.684, -1.623, 7.076], [0.0, 0.0, 7.076], [-1.874, 5.409, 7.076]]}}, {"contact_thickness": "5 planes", "contact_strains": [-0.007, -0.007], "area_A2": 49.66, "weight": 0.5, "values": {"electron_barrier_eV": -0.971, "hole_barrier_eV": 1.409, "work_function_of_slab_underside_eV": 4.515, "vacuum_level_change_on_adding_sheet_eV": -0.249, "rigid_work_of_separation_J_per_m2": 0.783, "spacing_between_outer_planes_A": 2.64}, "largest_force_eV_per_A": 0.016, "structure_from_learned_potential": {"cell_A": [[-0.0, 7.573, 0.0], [-6.558, -3.786, 0.0], [0.0, 0.0, 33.861]], "symbols": ["Bi", "Bi", "Te", "Te", "Te", "Bi", "Bi", "Te", "Te", "Te", "Bi", "Bi", "Te", "Te", "Te", "Ag", "Ag", "Ag", "Ag", "Ag", "Ag", "Ag", "Ag", "Ag", "Ag", "Ag", "Ag", "Ag", "Ag", "Ag", "Ag", "Ag", "Ag", "Ag", "Ag", "Ag", "Ag", "Ag", "Ag", "Ag", "Ag", "Ag", "Ag", "Ag", "Ag", "Ag", "Ag", "Ag", "Ag", "Ag"], "positions_A": [[-7.141, 0.651, 25.149], [-7.122, 3.161, 21.023], [-4.936, 1.9, 23.011], [-7.149, 0.65, 19.174], [-7.138, 3.176, 26.861], [-2.77, 0.653, 25.143], [-2.772, 3.198, 21.03], [-0.614, 1.906, 23.008], [-2.773, 0.655, 19.315], [-2.774, 3.186, 26.861], [-4.956, 4.437, 25.152], [-4.976, 6.947, 21.026], [-2.769, 5.735, 23.008], [-4.96, 4.439, 19.163], [-4.965, 6.96, 26.86], [-0.011, 0.003, 16.58], [-0.942, 2.702, 16.583], [-2.813, 0.54, 16.528], [-4.682, -1.609, 16.568], [-1.882, 5.418, 16.575], [-3.746, 3.237, 16.577], [-5.616, 1.086, 16.575], [-5.309, 2.704, 14.19], [-6.246, -2.164, 14.19], [-1.562, -0.541, 14.19], [-3.435, 4.868, 14.19], [-0.625, 4.327, 14.19], [-2.498, 2.164, 14.19], [-4.372, 0.0, 14.19], [-4.06, 1.623, 11.8], [-4.997, 4.327, 11.8], [-0.312, 5.95, 11.8], [-2.186, 3.786, 11.8], [-5.934, -0.541, 11.8], [-1.249, 1.082, 11.8], [-3.123, -1.082, 11.8], [-2.811, 0.541, 9.403], [-3.748, 3.245, 9.403], [-5.621, 1.082, 9.403], [-0.937, 2.704, 9.403], [-4.684, -1.623, 9.403], [0.0, 0.0, 9.403], [-1.874, 5.409, 9.403], [-1.562, -0.541, 7.0], [-2.498, 2.164, 7.0], [-4.372, 0.0, 7.0], [-6.246, -2.164, 7.0], [-3.435, 4.868, 7.0], [-5.309, 2.704, 7.0], [-0.625, 4.327, 7.0]]}, "structure_after_dft": {"cell_A": [[-0.0, 7.573, 0.0], [-6.558, -3.786, 0.0], [0.0, 0.0, 33.861]], "symbols": ["Bi", "Bi", "Te", "Te", "Te", "Bi", "Bi", "Te", "Te", "Te", "Bi", "Bi", "Te", "Te", "Te", "Ag", "Ag", "Ag", "Ag", "Ag", "Ag", "Ag", "Ag", "Ag", "Ag", "Ag", "Ag", "Ag", "Ag", "Ag", "Ag", "Ag", "Ag", "Ag", "Ag", "Ag", "Ag", "Ag", "Ag", "Ag", "Ag", "Ag", "Ag", "Ag", "Ag", "Ag", "Ag", "Ag", "Ag", "Ag"], "positions_A": [[-7.146, 0.643, 25.058], [-7.126, 3.153, 20.967], [-4.946, 1.888, 22.985], [-7.151, 0.638, 19.125], [-7.139, 3.168, 26.776], [-2.774, 0.646, 25.072], [-2.78, 3.193, 20.974], [-0.611, 1.899, 22.986], [-2.776, 0.643, 19.282], [-2.778, 3.175, 26.777], [-4.962, 4.43, 25.064], [-4.981, 6.934, 20.971], [-2.771, 5.714, 22.983], [-4.963, 4.421, 19.116], [-4.966, 6.949, 26.777], [-0.004, 0.005, 16.542], [-0.933, 2.702, 16.543], [-2.808, 0.545, 16.499], [-4.68, -1.608, 16.537], [-1.882, 5.418, 16.54], [-3.742, 3.244, 16.542], [-5.611, 1.094, 16.54], [-5.309, 2.704, 14.18], [-6.246, -2.164, 14.18], [-1.562, -0.541, 14.18], [-3.435, 4.868, 14.18], [-0.625, 4.327, 14.18], [-2.498, 2.164, 14.18], [-4.372, 0.0, 14.18], [-4.06, 1.623, 11.818], [-4.997, 4.327, 11.818], [-0.312, 5.95, 11.818], [-2.186, 3.786, 11.818], [-5.934, -0.541, 11.818], [-1.249, 1.082, 11.818], [-3.123, -1.082, 11.818], [-2.811, 0.541, 9.456], [-3.748, 3.245, 9.456], [-5.621, 1.082, 9.456], [-0.937, 2.704, 9.456], [-4.684, -1.623, 9.456], [0.0, 0.0, 9.456], [-1.874, 5.409, 9.456], [-1.562, -0.541, 7.094], [-2.498, 2.164, 7.094], [-4.372, 0.0, 7.094], [-6.246, -2.164, 7.094], [-3.435, 4.868, 7.094], [-5.309, 2.704, 7.094], [-0.625, 4.327, 7.094]]}}], "notes_on_the_results": {"notes": ["in the slab's own method the sheet's conduction edge lies at −0.18 eV from the Fermi level, so with 0.1 eV of smearing electrons enter that band and hold the Fermi level there; the electron barrier uses HSE06's edge with its spin–orbit shift, which lies at −0.79 eV from that one", "a negative electron barrier means that there is none, and its size is overstated, by up to 0.79 eV, since in the slab's own method, which has no spin–orbit coupling, that band begins to fill so much later", "some of the sheet's atoms lie about a bond's length from the contact's, so mixed states may lie in its gap"]}, "run_times": ["starting structure from the learned potential PET-MAD, 2 runs (43 to 50 atoms): 23 to 31 s each on 16 vCPUs (AMD EPYC, Intel Xeon).", "r²SCAN+rVV10 relaxation in our DFT code, 2 runs (43 to 50 atoms): 248 to 327 s each on 16 vCPUs (AMD EPYC).", "r²SCAN+rVV10 single point in our DFT code, 2 runs (43 to 50 atoms): 235 to 377 s each on 16 vCPUs (Intel Xeon).", "r²SCAN+rVV10 single points on the whole and its two parts in our DFT code, 2 runs (43 to 50 atoms): 116 to 289 s each on 16 vCPUs (AMD EPYC, Intel Xeon).", "single point in r²SCAN+rVV10, in our DFT code, 2 runs (28 to 35 atoms): 45 to 81 s each on 8 vCPUs (AMD EPYC).", "HSE06 run on the free sheet of Bi₂Te₃ for its spin–orbit shifts, without the coupling, started from r²SCAN, in our DFT code (5 atoms): 61 s on 16 vCPUs (Intel Xeon).", "HSE06 run on the free sheet of Bi₂Te₃ for its spin–orbit shifts, with the coupling, started from r²SCAN, in our DFT code (5 atoms): 1,877 s on 16 vCPUs (Intel Xeon)."]}